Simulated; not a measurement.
{"formula": "Sr2CaBi2Cu2O8", "space_group": "Ccc2", "property": "magnetic ground state among collinear orders", "method": {"name": "r²SCAN+U+rVV10 (U = 3 eV on Cu)", "program": "dft", "known_error": "It can choose the wrong order, or give one to a crystal that really has none, and on three antiferromagnets of divalent Cu in our tests, r²SCAN with a U made the strongest coupling 1.3 to 1.9 times the measured one. Its competing phases and elements may have used any of our builds. Put on one zero, their energies agreed within 0.13 meV per atom in nine of ten, but about one magnetic run in fifty ended in another state."}, "notes": ["The moments are spins alone, and a site's is that within a sphere whose radius is about 0.4 of its atom's shortest bond.", "The values with spin–orbit coupling rest on a further run, with no atom moved and the spins started along c. All the others leave it out.", "In our tests on ten oxides and oxychlorides of divalent Cu, the gap in r²SCAN with a U missed measured ones by 0.4 eV on average, and was from 1.0 too narrow to 0.4 too wide.", "Where Cu is beyond divalent, the gap and the moments can be false: r²SCAN with a U gave both to LaCuO₃, whose films are paramagnetic metals (Wang et al., arXiv:2504.07369, 2025)."], "caution": "Some of these results are doubtful; see the notes after them.", "values": {"magnetic_order": "antiferromagnetic", "kind_of_order_is_decided_in_this_method": true, "net_moment_μB_per_formula_unit": 0.0, "site_moments_μB": {"Cu": [0.56, -0.56]}, "with_spin_orbit": {"sizes_of_spin_moments_μB": {"Cu": 0.56}}, "without_it_on_the_same_k_points": {"sizes_of_spin_moments_μB": {"Cu": 0.56}}, "list_of_orders": [{"order": "the ground state's order (spins opposed in all of the Cu–Cu pairs at 3.03 Å, all at 3.81 Å and none at 12.76 Å)", "energy_meV_per_magnetic_atom": -154}, {"order": "spins opposed in all of the Cu–Cu pairs at 3.03 Å, all at 3.81 Å and all at 12.76 Å", "energy_meV_per_magnetic_atom": -154}, {"order": "spins opposed in none of the Cu–Cu pairs at 3.03 Å, all at 3.81 Å and all at 12.76 Å", "energy_meV_per_magnetic_atom": -151}, {"order": "spins opposed in none of the Cu–Cu pairs at 3.03 Å, all at 3.81 Å and none at 12.76 Å", "energy_meV_per_magnetic_atom": -151}, {"order": "parallel spins (0.4 μB on Cu)", "energy_meV_per_magnetic_atom": 0}]}, "structure": {"cell": {"a": 5.433, "b": 31.061, "c": 5.358}, "sites": [["Sr", "8d", 0.2462, 0.1451, 0], ["Ca", "4c", 0.25, 0.25, 0.0006], ["Bi", "8d", 0.231, 0.4478, 0.5326], ["Cu", "8d", 0.2496, 0.2989, 0.5004], ["O", "8d", 0.0003, 0.3013, 0.2501], ["O", "8d", 0.0005, 0.2003, 0.7509], ["O", "8d", 0.1459, 0.4444, 0.9249], ["O", "8d", 0.2214, 0.1159, 0.4958]], "relaxed_in": "r²SCAN+U+rVV10 (U = 3 eV on Cu)", "starting_structure": "a calculated one from the Alexandria database"}, "ground_state": {"method": "r²SCAN+U+rVV10", "program": "dft", "energy_above_hull_meV_per_atom": 20}, "notes_on_the_results": {"notes": ["By their coarse meshes of k-points, the list's energies can be several meV off.", "Spins are opposed in all of the Cu–Cu pairs at 3.04 Å and in all at 3.82 Å. The pairs that O bridges at over 140° are Cu–O–Cu at 3.82 Å (175 to 178°), all opposed.", "This is the lowest state found from 17 collinear starts. The list's distances and energies, per Cu, are from rougher runs with fewer k-points, on the structure relaxed from parallel spins. With the two compared states relaxed and with the full k-points, this state lies 162 meV per Cu below parallel spins. The list leaves out further states, from −86 up.", "The electrons with a U may settle in several states, and this is the lowest that a search found in this cell."]}}